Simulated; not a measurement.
{"material": "amorphous Hf₈₀Si₁₂Y₈ oxynitride with 34% N", "family": "amorphous high-κ oxides", "design": {"base": "Hf", "second": "Si", "second_percent": 12, "third": "Y", "third_percent": 8, "fourth": null, "fourth_percent": 0, "nitrogen": 34}, "nominal_atomic_percent": {"Hf": 29.9, "N": 21.29, "O": 41.33, "Si": 4.49, "Y": 2.99}, "method": "The learned potential PET-MAD-S 1.6 cooled 6 melts of about 99 atoms (starting temperature 4100 to 4500 K) at 91 to 99 K/ps, with its pressure corrected to DFT's, to 45% of their starting temperature, and then to 300 K in a few ps. r²SCAN+rVV10 then relaxed each glass's atoms and volume at 0 K. Springs kept the hot anions from pairing. So fast a quench leaves more disorder than a real glass has, and the composition may really crystallise or unmix. VASP then calculated the cells in r²SCAN+rVV10 at one k-point, without spin. A cell counts as relaxed if no force is over 0.15 eV/Å. A learned potential proposes how the ions follow a strain or a field, and directions in which it slides are pinned. That can leave one cell's modulus a fifth too high. The moduli are Voigt's averages, an upper bound. Neighbours are counted within 1.32 times the cation's usual distance to its three nearest anions, and their means are over the cations. The mean bond length averages each kind of bond's median. The formation energy is from the elements' crystals and molecules, whose runs had their own cutoff and k-meshes, with no correction. The electrons' responses are plain r²SCAN's. The spectrum is of independent electrons on a finer mesh, with the empty bands raised by HSE06's shift. Tauc's line is fitted where α is 30,000 to 200,000 per cm, and no gap is given where it ends well below the cells' lowest transitions. The index is at 633 nm, from ε∞ in a finite field, with that spectrum's dispersion.", "check_against_measurements": {"summary": "Against measurements on dense films and bulk glasses of oxides and oxynitrides, this method's mean error, and its root-mean-square error in a change, were: density 1% low and 5% (45 cases); Young's modulus 18% low and 21% (29 cases); index 1% high and 3% (34 cases); dielectric constant κ 3% low and 37% (76 cases); Tauc gap 13% low and 23% (31 cases, and 1 with no value). Over amorphous materials of all sorts, they were 1% high and 2% for 50 bond lengths, and 1% high and 13% for 53 coordination numbers. No formation energy or thermal conductivity was compared.", "properties": {"density": {"bar": "met", "least_change_taken_as_resolved": "12%"}, "Young's modulus": {"bar": "missed, with an error in a change of 21% (23% among films), against a bar of 11% and 64% for predicting no change", "least_change_taken_as_resolved": "26%"}, "refractive index": {"bar": "missed, with an error in a change of 4.1% among films, against a bar of 3.5% and 19% for predicting no change", "least_change_taken_as_resolved": "7%"}, "dielectric constant κ": {"bar": "missed, with an error in a change of 37% (45% among films), against a bar of 15% and 90% for predicting no change", "least_change_taken_as_resolved": "57%"}, "Tauc gap": {"bar": "missed, with an error in a change of 23%, against a bar of 9% and 39% for predicting no change", "least_change_taken_as_resolved": "26%"}, "mean bond length": {"bar": "missed, with an error in a change of 2.7% among films, against a bar of 2% and 22% for predicting no change", "least_change_taken_as_resolved": "4%"}, "mean coordination number": {"bar": "missed, with an error in a change of 13% (15% among films), against a bar of 10% and 69% for predicting no change", "least_change_taken_as_resolved": "17%"}}}, "density_g_per_cm3": {"mean": 8.774, "standard_error": 0.126, "cells": 6}, "youngs_modulus_gpa": {"mean": 148.407, "standard_error": 7.08, "cells": 6}, "refractive_index": {"mean": 2.269, "standard_error": 0.026, "cells": 4}, "static_dielectric_constant": {"mean": 21.242, "standard_error": 1.326, "cells": 4}, "tauc_gap_ev": {"mean": 3.526, "standard_error": 0.076, "cells": 4}, "mean_coordination": {"mean": 5.865, "standard_error": 0.049, "cells": 6}, "mean_bond_length_angstrom": {"mean": 2.115, "standard_error": 0.003, "cells": 6}, "formation_energy_ev_per_atom": {"mean": -2.927, "standard_error": 0.009, "cells": 6}, "reuss_lower_bound_on_youngs_modulus_gpa": 120.191, "neighbours": {"Hf": {"N": {"number": 2.219, "median_distance_angstrom": 2.152}, "O": {"number": 3.809, "median_distance_angstrom": 2.116}}, "N": {"Hf": {"number": 3.135, "median_distance_angstrom": 2.152}, "Si": {"number": 0.476, "median_distance_angstrom": 1.719}, "Y": {"number": 0.214, "median_distance_angstrom": 2.453}}, "O": {"Hf": {"number": 2.756, "median_distance_angstrom": 2.116}, "Si": {"number": 0.179, "median_distance_angstrom": 1.652}, "Y": {"number": 0.398, "median_distance_angstrom": 2.312}}, "Si": {"N": {"number": 2.308, "median_distance_angstrom": 1.719}, "O": {"number": 1.692, "median_distance_angstrom": 1.652}}, "Y": {"N": {"number": 1.5, "median_distance_angstrom": 2.453}, "O": {"number": 5.444, "median_distance_angstrom": 2.312}}}, "spectrum": {"note": "Near and below the gap it includes the defect states that so fast a quench leaves.", "photon_energy_ev": [2.5, 3.0, 3.5, 4.0, 4.5, 5.0, 5.5, 6.0, 6.5], "epsilon_2": [0.0, 0.0, 0.046, 0.293, 0.935, 1.893, 2.901, 3.848, 4.524]}, "notes_on_the_results": {"remarks": ["HSE06's highest filled and lowest empty levels at Γ, which may be a defect's, lie 3.50, 3.58, 3.81, 3.30 eV apart in the cells. It puts the six levels on each side of the gap 0.84 eV further apart, on average, than r²SCAN does.", "Tauc's line is fitted to the cells' mean r²SCAN spectrum of independent electrons, raised by that much, where α is 30,000 to 200,000 cm⁻¹. α first reaches 10,000 cm⁻¹ at 3.85 eV and 100,000 cm⁻¹ at 4.65 eV.", "The cells' own indices are 2.329, 2.282, 2.202, 2.260, and those cells' mean density is 8.709 g/cm³."]}, "run_times": ["melt and quench on the learned potential PET-MAD-S 1.6 (with VASP's single points, to correct its pressure), 6 runs (99 atoms): 4,482 to 7,020 s each on 4 vCPUs (AMD EPYC, Intel Xeon).", "r²SCAN+rVV10 relaxation in VASP, 6 runs (99 atoms): 401 to 984 s each on 16 vCPUs (AMD EPYC, Intel Xeon).", "r²SCAN response to a field in VASP, 4 runs (99 atoms): 1,060 to 2,774 s each on 16 vCPUs (AMD EPYC, Intel Xeon).", "r²SCAN+rVV10 force constants in VASP, 4 runs (99 atoms): 533 to 1,058 s each on 16 vCPUs (AMD EPYC, Intel Xeon).", "r²SCAN+rVV10 elastic constants in VASP, 6 runs (99 atoms): 1,027 to 1,547 s each on 16 vCPUs (AMD EPYC, Intel Xeon).", "HSE06 levels in VASP, 4 runs (99 atoms): 301 to 418 s each on 16 vCPUs (AMD EPYC).", "r²SCAN optical spectrum in VASP, 4 runs (99 atoms): 500 to 903 s each on 16 vCPUs (AMD EPYC, Intel Xeon)."]}